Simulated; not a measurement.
{"formula": "Mg2VO4", "space_group": "I4_1/amd", "property": "a calculation that gave no result", "of": {"calculation": "a search for hops corrected in HSE06", "settings": {"ion": "O", "by": "interstitial", "directions": 1}}, "method": {"name": "a search for hops corrected in HSE06, for the crystal as relaxed in r²SCAN+U (U = 1 eV on V)", "program": "dft"}, "notes": ["Those differ slightly, which adds to the error of any difference between the runs, and can by itself fail a check.", "The remaining notes are on the crystal's structure and ground state.", "A real form can lie above another if it is made at high pressure or temperature. DFT can also misrank two forms, as r²SCAN puts rutile above anatase, and hcp Co above bcc.", "r²SCAN+U can choose the wrong magnetic order, or give one to a crystal that really has none.", "A U can give moments to a compound with one d electron that really has none, as it does the metal SrVO₃, and VO₂, whose ions really pair."], "caution": "The crystal's structure or ground state is in some doubt; see the notes after the results.", "structure": {"origin_choice": 2, "cell": {"a": 5.84, "c": 8.467}, "sites": [["Mg", "8c", 0, 0, 0], ["V", "4b", 0, 0.25, 0.375], ["O", "16h", 0, 0.0018, 0.2454]], "relaxed_in": "r²SCAN+U (U = 1 eV on V)", "starting_structure": "a calculated one from the Materials Project"}, "ground_state": {"method": "r²SCAN+U", "program": "dft", "energy_above_hull_meV_per_atom": 43, "magnetic_order": "ferromagnetic", "kind_of_order_is_decided_in_this_method": false}, "notes_on_the_results": {"notes": ["No barrier is given for interstitial O, since in the saddle's supercell, atoms over 4.5 Å from the interstitial ended with their orbitals filled otherwise than in the perfect crystal. The search ran in the learned potential PET-OMat, in a supercell of 56 atoms that repeats every 8.3 Å, with the crystal's lattice held. The interstitial is made by adding O²⁻, against a uniform background charge. The lattice is r²SCAN+U's, and HSE06's own could give another barrier. r²SCAN+U by the DFT code ran first, and put the saddle that seems to limit the path at 0.23 eV, with no correction for the cell's size. That isn't HSE06's value. As the potential relaxes it, without DFT, the interstitial can rest in several forms. Form A is a pair of O atoms 2.21 Å apart that share one O site. Form B, which is 1.05 eV higher, is at (0.29, 0.11, 0.00), with 1 V at 1.94 Å, 1 Mg at 2.00 Å and 1 O at 1.50 Å. Form C, which is 1.08 eV higher, is a pair of O atoms 1.50 Å apart that share one O site. Form D, which is 0.75 eV higher, is at (0.50, 0.00, 0.00), with 2 V at 1.63 to 1.83 Å and 6 O at 2.20 to 2.35 Å. Energies are counted from the interstitial's lowest form, and the potential's values, with the same correction for the cell's size, are in brackets. Those values, all of the potential's other figures below and the lengths of the hops come from structures that the potential relaxed and DFT didn't. The interstitial's hop calculated in HSE06 is one from form A to form A, in which 3 atoms move together, by 1.25, 1.16 and 1.16 Å, with its saddle at 0.10 eV (0.18). The potential's own energies, on structures that it relaxed and DFT didn't, give 0.18 eV. Taken as they stand, DFT's give a path along c at 0.10 eV, which includes −0.10 eV for the cell's size, from structures that the potential relaxed and DFT didn't. That figure fails a check, so it may be far off, and doesn't count as a value. In the supercell the potential has 0.28 eV for the saddle that limits its own easiest path, and on the same structures, with no atom moved, a second potential, MACE-MPA-0, has 0.27 eV.", "The remaining notes are on the crystal's structure and ground state.", "Another structure of this formula, one built by analogy in space group Imma, lies 29 meV per atom below the crystal.", "The magnetic order is undecided, since the lowest states are too close to rank with confidence.", "The gap depends on the order: in r²SCAN+U and on the same k-points, another state, with opposed spins and no net moment, has a gap that is 0.11 eV wider."]}, "run_times": {"this_calculation": ["HSE06 single point, 8 runs (spin-polarised): from 50 s (14 atoms, 75 k-points) to 96 min (57 atoms, 8 k-points, charged cell) on 16 vCPUs (AMD EPYC), summing to 6.7 h.", "r²SCAN+U single point (14 atoms, 75 k-points, spin-polarised): 9 s on 4 vCPUs (AMD EPYC).", "r²SCAN+U single point, 11 runs (57 atoms, 8 k-points, spin-polarised, charged cell): 36 s to 2.3 min each on 16 vCPUs (AMD EPYC), summing to 11 min.", "The learned potential PET-OMat, relaxations and nudged elastic bands for an interstitial's hops, then single points of the smaller cell in MACE-MPA-0 (57 atoms, at least 5 paths, minima and saddles relaxed again with 225 atoms): 8.7 min on 16 vCPUs (AMD EPYC).", "The learned potential PET-OMat, finite-difference Hessian to precondition DFT's steps, 2 runs (57 atoms): 34 to 39 s each on 4 vCPUs (Intel Xeon).", "r²SCAN+U single point (57 atoms, 8 k-points, spin-polarised, charged cell): 2.0 min on 16 vCPUs (AMD EPYC).", "HSE06 single point, with its SCF unconverged, 3 runs (57 atoms, 8 k-points, spin-polarised, charged cell): 5.7 to 6.7 min each on 16 vCPUs (AMD EPYC), summing to 19 min.", "Together these used 119 vCPU-hours."]}}